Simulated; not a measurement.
{"formula": "Cd8Te7Se", "space_group": "F-43m", "property": "barrier to an ion's migration", "of": {"ion": "Cd", "charge": 2, "mechanism": "interstitial", "path": "the easiest"}, "method": {"name": "HSE06 in a supercell, on paths from nudged elastic bands in the learned potential PET-MAD", "program": "The DFT code, with UPET 0.3.1 and ASE 3.30 for the paths", "known_error": "In our tests on 21 barriers of charged defects in insulators, nearly all of them vacancies, HSE06 missed the measured one by 0.16 eV on average and was too low in 17, where r²SCAN missed by 0.13 eV."}, "notes": ["The barrier is the least energy, above the lowest form of one isolated interstitial, at which the hops that were found join into an endless path. The energy to make the interstitial, its binding to other defects, and zero-point motion are left out.", "The potential's own values, the hops' lengths and the size corrections come from structures that the learned potential PET-MAD relaxed and DFT didn't. The potential was trained on r²SCAN, and has no notion of charge.", "Each energy has its own size correction, for the strain between the defect and its periodic copies, which the potential finds in a cell of 256 atoms.", "HSE06 samples the supercell's whole zone with a mesh of 4 k-points.", "Fixed settings of the search for hops, unless a run says otherwise: BFGS relaxes the defect's forms to 0.015 eV/Å or for 150 steps, whichever comes first. A band starts with 5 to 9 images between its ends, and has springs of 1 eV/Å² and the improved tangent. FIRE moves it to 0.3 eV/Å or for 25 steps, and then, with its top image climbing and looser limits for the others, to 0.04 eV/Å or for 80 steps. A band that passes a resting place is split there. A top image that hasn't settled is then moved on its own, by BFGS. A hop is given up if its ends relax to other places, if over 0.12 eV/Å is left on its top image, or if an atom jumps over 2.2 Å between images. In a larger cell BFGS relaxes each form and saddle to 0.01 eV/Å or for 110 steps, with a saddle kept from moving along its band. Any band still running 120 minutes into the search is stopped, and so is any relaxation at 180 minutes.", "Fixed settings of DFT's correction of a hop: it takes up to 10 quasi-Newton steps, which start from the potential's force constants and move no atom over 0.2 Å. They end once the next is predicted to change the energy by under 0.02 eV, or 0.06 after the last that is allowed, and that change is added. A saddle whose first forces reach 0.15 eV/Å (rms) is also tested by a step off it, if any step is left. HSE06 takes its own such steps after the semilocal functional's, from that one's geometry and force constants wherever it has settled the cell.", "The values leave out spin–orbit coupling.", "The remaining notes are on the crystal's structure and ground state.", "Without spin–orbit coupling, a narrow gap in r²SCAN+rVV10 of a compound of Sb, Te, Hg or Tl can be too wide as well as too narrow.", "With spin–orbit coupling a gap in r²SCAN+rVV10 is usually too narrow, so it needn't be nearer the real one than the gap without."], "caution": "Some of these results are doubtful; see the notes after them.", "values": {"barrier_eV": 0.54, "path_crosses_the_crystal": "in all three directions", "hops_calculated_in_DFT": [{"between": "form A and form C", "length_Å": 2.79, "direction": "along ⟨111⟩", "saddle_above_the_lowest_form_eV": 0.36}, {"between": "form B and form D", "length_Å": 2.83, "direction": "along ⟨111⟩", "saddle_above_the_lowest_form_eV": 0.42}, {"between": "form A and form A", "length_Å": 4.58, "direction": "along ⟨110⟩", "saddle_above_the_lowest_form_eV": 0.54}, {"between": "form A and form B", "length_Å": 4.56, "direction": "along ⟨110⟩", "saddle_above_the_lowest_form_eV": 0.6}, {"between": "form B and form B", "length_Å": 4.52, "direction": "along ⟨110⟩", "saddle_above_the_lowest_form_eV": 0.62}, {"between": "form A and form D", "atoms_move_by_Å": [3.24, 2.77], "saddle_above_the_lowest_form_eV": 0.71}], "energy_above_the_lowest_form_eV": {"form A": 0.0, "form B": 0.08}, "neighbours_of_the_moving_ion": {"at_the_limiting_saddle": "3 Te at 2.84 Å, 2 more Te at 3.83 Å and 1 Se at 3.94 Å", "nearest_other_atom_there": "Cd at 2.97 Å", "nearest_Te_there_had_they_not_moved": "2.73 to 2.80 Å"}, "size_correction_in_the_barrier_eV": 0.03, "by_the_learned_potential_alone": {"barrier_eV": 0.57, "energies_along_the_limiting_hop_without_size_correction_eV": [0.0, 0.1, 0.38, 0.53, 0.46, 0.38, 0.46, 0.55, 0.37, 0.08, 0.0], "limiting_hop_bows_by_Å": 1.4}}, "structure": {"cell": {"a": 12.931}, "sites": [["Cd", "16e", 0.1254, 0.1254, 0.1254], ["Cd", "16e", 0.6201, 0.6201, 0.6201], ["Te", "4a", 0, 0, 0], ["Te", "24g", 0.5011, 0.25, 0.25], ["Se", "4b", 0.5, 0.5, 0.5]], "relaxed_in": "r²SCAN+rVV10", "starting_structure": "an ordered model of a disordered alloy, made by putting other elements into a structure from the Materials Project or the Crystallography Open Database and relaxing it with the learned potential PET-OMat"}, "ground_state": {"method": "r²SCAN+rVV10", "program": "dft", "energy_above_hull_meV_per_atom": 7, "magnetic_order": "none"}, "notes_on_the_results": {"notes": ["The supercell has 64 atoms and repeats every 12.9 Å, with the crystal's lattice held. The interstitial is made by adding Cd²⁺, against a uniform background charge, so no polaron goes with it. The lattice is r²SCAN+rVV10's, and HSE06's own could give another barrier. Nothing is added to HSE06 for the dispersion forces that the ground state's method has. The potential has no notion of charge, so its own energies may be those of another charge.", "As the potential relaxes it, without DFT, the interstitial can rest in several forms. Form A is at (0.13, 0.13, 0.87), with 4 Te at 2.85 Å and 6 Cd at 3.39 to 3.43 Å. Form B, which is 0.10 eV higher, is at (0.12, 0.38, 0.12), with 1 Se at 2.73 Å and 3 Te at 2.86 Å. Form C, which is 0.26 eV higher, is at (0.25, 0.25, 0.75), with 6 Te at 3.18 Å and 4 Cd at 3.14 Å. Form D, which is 0.36 eV higher, is at (0.25, 0.25, 0.25), with 6 Te at 3.18 to 3.23 Å and 4 Cd at 3.07 Å.", "For the lowest interstitial and the other form, DFT's energy is that of a structure which the potential relaxed and DFT didn't, since DFT's forces on it were already small.", "In the potential, and before any correction for the cell's size, the limiting hop has a resting place on the way, 0.16 eV below the saddle.", "For comparison, r²SCAN+rVV10 by the DFT code puts the limiting saddle 0.49 eV above the same form of the interstitial, with the same correction for the cell's size, where HSE06 has 0.54. The semilocal functional's forces were already small for the interstitial, which it left as the potential had relaxed it.", "On the interstitial as the potential had relaxed it, HSE06 found forces of 0.04 eV/Å (rms), so small that the gain from relaxing was only estimated. On the saddle as r²SCAN+rVV10 had relaxed it, HSE06 found forces of 0.03 eV/Å (rms), so small that the gain from relaxing was only estimated.", "In the supercell the potential has 0.55 eV for the saddle that limits its own easiest path, and on the same structures, with no atom moved, a second potential, PET-OMat, has 0.40 eV.", "The search follows a limited number of forms and hops, and can miss a lower path. Of 21 candidate hops, 17 were followed to a saddle, and 6 of those proved to be several hops in a row.", "The remaining notes are on the crystal's structure and ground state.", "The ground state's band edges weren't searched for again with spin–orbit coupling, so its gap with that may be too wide."]}, "run_times": {"this_property": ["HSE06 single point (16 atoms, 2×2×2 k-mesh): 11 s on 16 vCPUs (AMD EPYC).", "HSE06 single point, 10 runs (65 atoms, 4 k-points, charged cell): 1.9 to 2.6 min each on 32 vCPUs (AMD EPYC), summing to 22 min.", "r²SCAN+rVV10 single point (16 atoms, 2×2×2 k-mesh): 20 s on 4 vCPUs (Intel Xeon).", "r²SCAN+rVV10 single point, 12 runs (65 atoms, 4 k-points, charged cell): 22 to 45 s each on 16 vCPUs (AMD EPYC), summing to 5.9 min.", "The learned potential PET-MAD, relaxations and nudged elastic bands for an interstitial's hops (65 atoms, at least 17 paths, minima and saddles relaxed again with 257 atoms): 28 min on 16 vCPUs (AMD EPYC).", "The learned potential PET-MAD, finite-difference Hessian to precondition DFT's steps, 8 runs (65 atoms): 47 to 65 s each on 4 vCPUs (AMD EPYC), summing to 7.7 min.", "Together these used 21 vCPU-hours."]}}